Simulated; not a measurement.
{"formula": "Ag3CuIn4Te8", "space_group": "P-4", "property": "surface energy and band edges", "of": {"face": "(1 0 1)", "terminations": ["AgCu, with 2 Te at 0.69 Å and Ag at 1.38 Å beneath it as cut", "2 Te, with 2 In at 0.77 Å beneath it as cut"]}, "method": {"name": "r²SCAN+rVV10 on a slab, with HSE06 for the band edges that are marked so", "program": "dft", "known_error": "In our tests on ten faces, ionisation energies were on average 0.4 eV off in HSE06 and 0.8 in r²SCAN, and up to 1.1 and 1.7 too low (MgO), and seven faces' affinities 0.3 and 0.4 eV off on average, and up to 0.9 and 1.2; the surface energy is untested."}, "notes": ["Those differ slightly, which adds to the error of any difference between the runs, and can by itself fail a check.", "The cut breaks 4.4 Ag–Te (2.76 to 2.77 Å), 2.2 Cu–Te (2.59 Å) and 2.2 In–Te (2.80 to 2.81 Å) bonds per nm², for the two new faces together.", "The slab's two sides differ, so its energy and stress are their means, and any pair of numbers is in the order of the terminations.", "The slab is bare and stoichiometric. A learned potential (PET-OMat) chose its cut and starting positions, from which r²SCAN+rVV10 relaxed it, with its middle held. A reconstruction may have been missed.", "The remaining notes are on the crystal's structure and ground state.", "The ground state's two gaps alone don't show whether spin–orbit coupling has inverted the bands.", "r²SCAN+rVV10 puts Cu's and Ag's filled d levels too high, so such a compound's gap is typically 0.6 to 1.1 eV too narrow, and can close.", "With spin–orbit coupling a gap in r²SCAN+rVV10 is usually too narrow, unless the bands are inverted, so it needn't be nearer the real one than the gap without."], "caution": "Some of these results are doubtful; see the notes after them.", "structure": {"cell": {"a": 6.39, "c": 12.734}, "sites": [["Ag", "1a", 0, 0, 0], ["Ag", "2g", 0, 0.5, 0.2578], ["Cu", "1d", 0.5, 0.5, 0.5], ["In", "1b", 0, 0, 0.5], ["In", "1c", 0.5, 0.5, 0], ["In", "2g", 0, 0.5, 0.7464], ["Te", "4h", 0.2424, 0.2506, 0.1276], ["Te", "4h", 0.2641, 0.7336, 0.3834]], "relaxed_in": "r²SCAN+rVV10", "starting_structure": "a calculated one from the Materials Project", "slab": {"atoms": 48, "thickness_A": 17.1, "surface_cell": {"a": 6.39, "b": 14.25, "gamma": 90.0}}}, "values": {"mean_surface_energy_J_per_m2": 0.43, "ionisation_energy_eV": [5.08, 5.13], "electron_affinity_eV": [4.57, 4.62], "ionisation_energy_hse06_eV": [5.37, 5.41], "electron_affinity_hse06_eV": [4.38, 4.43], "mean_tensile_surface_stress_averaged_over_directions_N_per_m": 0.2, "outer_atoms_move_out_from_slab_middle_A": [{"Cu": -1.23, "Ag": -1.09}, {"Te": -0.07}]}, "ground_state": {"method": "r²SCAN+rVV10", "program": "dft", "energy_above_hull_meV_per_atom": 5, "magnetic_order": "none"}, "notes_on_the_results": {"notes": ["Relaxing forms new Ag–Cu bonds of 2.85 Å.", "It moves Cu atoms by up to 1.5 Å, so the values are of a face that has rearranged, and may no longer end as it was cut.", "The values leave out spin–orbit coupling, which takes the crystal's gap from 0.50 to 0.32 eV, and can move both band edges. If it inverts the bands, the real face may have states that cross the gap.", "Another cut of this face gives 0.43 J/m², as the mean of its two sides."]}, "run_times": {"this_property": ["The learned potential PET-OMat, first guess at the structure, which DFT may not use (16 atoms): 9 s on 4 vCPUs (AMD EPYC).", "The learned potential PET-OMat, screening and relaxations of candidate slabs, 3 runs (at most 128 atoms): from 68 s (1 face) to 8.3 min (13 faces) on 16 vCPUs (AMD EPYC), summing to 11 min.", "r²SCAN+rVV10 single point, 34 runs: from 19 s (16 atoms, 75 k-points) to 11 min (160 atoms, 6 k-points, cell with vacuum) on 16 vCPUs (Intel Xeon), summing to 95 min.", "r²SCAN+rVV10 single point (160 atoms, 15 k-points, cell with vacuum): 21 min on 32 vCPUs (Intel Xeon).", "r²SCAN+rVV10 single point (16 atoms, 60 k-points): 99 s on 4 vCPUs (Intel Xeon).", "r²SCAN+rVV10 relaxation in a fixed cell, 12 runs (cell with vacuum): from 72 s (32 atoms, 8 k-points, 5 steps) to 13 min (160 atoms, 4 k-points, 7 steps) on 16 vCPUs (Intel Xeon), summing to 51 min.", "r²SCAN+rVV10 single point with band energies, 6 runs: from 7 s (16 atoms, 75 k-points, bands at 1 k-point) to 6.2 min (64 atoms, 15 k-points, bands at 17 k-points, cell with vacuum) on 16 vCPUs, summing to 21 min.", "r²SCAN+rVV10 single point with band energies (16 atoms, 54 k-points, bands at 1 k-point): 43 s on 4 vCPUs (Intel Xeon).", "r²SCAN+rVV10 single point with band energies (160 atoms, 6 k-points, bands at 10 k-points, cell with vacuum): 15 min on 32 vCPUs (Intel Xeon).", "HSE06 single point (16 atoms, 54 k-points): 29 s on 32 vCPUs (AMD EPYC).", "HSE06 single point (16 atoms, 54 k-points): 3.2 min on 32 vCPUs (AMD EPYC).", "HSE06 single point, 5 runs (cell with vacuum): from 2.9 min (32 atoms, 6 k-points) to 5.7 min (48 atoms, 4 k-points) on 16 vCPUs (Intel Xeon), summing to 20 min.", "Together these used 74 vCPU-hours.", "These runs were for 7 cuts of its faces together."]}}